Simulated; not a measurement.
{"formula": "BaCa5Te6", "space_group": "C2/m", "property": "point defect", "of": {"defect": "Ca on Ba's site"}, "method": {"name": "HSE06 supercell at one k-point, with the atoms held where r²SCAN+rVV10 left them after a search in PBEsol, and corrected for its size", "program": "VASP 6.6.1, with our DFT code for the band gap and the permittivities, and pydefect 0.10.1 for the correction"}, "notes": ["Charges from +2 to −2 were calculated, in a supercell of 48 atoms whose images lie 12.1 Å apart. There, at one mean-value k-point, away from Γ, VASP relaxed 15 defect structures with PBEsol, and then, with r²SCAN+rVV10, the best at each charge that the defect held. A relaxation stops, often at its first step in the second functional, once it is predicted to gain under 4 meV more in the first or 8 meV in the second, and that gain is counted. One that runs out of steps may have up to 50 meV left. The size correction (after Kumagai and Oba) uses a static permittivity of 11.7 to 12.0 by axis.", "An electron that might trap itself beside it wasn't sought. Only the nearest neighbours are listed, so longer bonds may be left out.", "The remaining notes are on the crystal's structure and ground state.", "The gap in r²SCAN+rVV10 is typically 20 to 30% too narrow, by our tests.", "With spin–orbit coupling a gap in r²SCAN+rVV10 is usually too narrow, so it needn't be nearer the real one than the gap without."], "structure": {"cell": {"a": 7.926, "b": 13.724, "c": 7.918, "beta": 109.57}, "sites": [["Ba", "2a", 0, 0, 0], ["Ca", "2d", 0, 0.5, 0.5], ["Ca", "4g", 0, 0.3323, 0], ["Ca", "4h", 0, 0.1632, 0.5], ["Te", "4i", 0.2622, 0, 0.7416], ["Te", "8j", 0.2391, 0.3257, 0.7414]], "relaxed_in": "r²SCAN+rVV10", "starting_structure": "a calculated one from the Alexandria database"}, "values": {"host_band_gap_eV": 2.26, "stable_charges": [0], "transition_levels": []}, "ground_state": {"method": "r²SCAN+rVV10", "program": "our DFT code", "energy_above_hull_meV_per_atom": 25, "magnetic_order": "none"}, "notes_on_the_results": {"notes": ["VASP then ran HSE06 on one of the defect's structures and on the perfect cell, with the atoms held. Those are the states that were stable in r²SCAN or might become so, and the hybrid hasn't tested any other charge. The valence-band top is the perfect cell's highest level, moved by r²SCAN's step from its k-point to the true top, and the gap of 2.3 eV is HSE06's by our DFT code. These values leave out spin–orbit coupling, which narrows the ground state's gap by 0.26 eV.", "The defect is neutral at every Fermi level, with no level found in the gap. No positive state was found to be stable in the gap. No negative state was found to be stable in the gap.", "Counting from the valence-band top, the study from r²SCAN+rVV10's energies, in the same gap, has no level in the gap.", "At a charge of 0, it has 6 Te at 3.22 Å, where Ba had 6 Te at 3.37 Å."], "on_the_method": {"known_error": "This sort of defect wasn't checked systematically, but donors' levels deeper than 0.1 eV were 0.3 eV from measured ones on average, and anion vacancies' 0.5 eV."}}, "run_times": {"this_property": ["Our DFT code, r²SCAN single point, 2 runs (12 atoms): 14 s (3×3×3 k-mesh) and 36 s (96 k-points) on 4 vCPUs (AMD EPYC).", "Our DFT code, r²SCAN single point with band energies, 2 runs (12 atoms, 3×3×3 k-mesh): 14 s (bands at 52 k-points) and 16 s (bands at 80 k-points) on 16 vCPUs (AMD EPYC).", "Our DFT code, r²SCAN single point with band energies (12 atoms, 3×3×3 k-mesh, bands at 26 k-points): 26 s on 4 vCPUs (AMD EPYC).", "Our DFT code, HSE06 single point with band energies, 2 runs (12 atoms, 3×3×3 k-mesh): 2.3 min (bands at 1 k-point) and 3.0 min (bands at 3 k-points) on 16 vCPUs (Intel Xeon).", "Our DFT code, r²SCAN single point with band energies (12 atoms, 60 k-points, bands at 4 k-points): 8 s on 4 vCPUs (AMD EPYC).", "Our DFT code, r²SCAN DFPT Γ-point phonons, permittivity and Born charges with their ground state (12 atoms, 36 k-points, further k-points of its own for the field's response): 2.3 min on 16 vCPUs (Intel Xeon).", "pydefect, finite-size charge corrections, 15 runs: 1 to 3 s each on 4 vCPUs (AMD EPYC), summing to 24 s.", "Its runs, timed or not, include those on the perfect crystal, and the semilocal search for the defect's structures."]}}